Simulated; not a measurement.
{"formula": "Ca8Ir2Sn", "space_group": "C2", "property": "Mössbauer parameters", "of": {"nucleus": "119Sn"}, "method": {"name": "r²SCAN", "program": "dft", "known_error": "In our tests its isomer shifts missed 27 measured ones by 0.12 mm/s on average, and its splittings were typically a quarter off, and too large for tin(II)."}, "notes": ["The parameters are for atoms at rest. Velocities are for the γ ray of 23.87 keV. The splitting has the sign of eQVzz, for the excited level's tabulated quadrupole moment Q of −132 mb (Stone, IAEA, INDC(NDS)-0833, 2021).", "The isomer shift is against CaSnO₃ or SnO₂, from the density at the nucleus by a straight line that is fitted to the measured shifts of 27 sites. How well it ranks similar crystals hasn't been tested.", "Spin–orbit coupling is left out, which can move the gradients at and beside Ir and Sn. In our tests it moved some heavy elements' by next to nothing, and Bi's in Bi₂Se₃ by over half."], "structure": {"cell": {"a": 9.221, "b": 13.581, "c": 6.721, "beta": 124.71}, "sites": [["Ca", "4c", 0.1057, 0, 0.3084], ["Ca", "4c", 0.1534, 0.3689, 0.8996], ["Ca", "4c", 0.2045, 0.642, 0.0151], ["Ca", "4c", 0.2104, 0.7482, 0.5155], ["Ir", "2a", 0, 0.1948, 0], ["Ir", "2a", 0, 0.8169, 0], ["Sn", "2b", 0, 0.5438, 0.5]], "relaxed_in": "r²SCAN", "starting_structure": "a calculated one from the Alexandria database"}, "values": {"sites": {"Sn": {"isomer_shift_mm_per_s": 2.05, "quadrupole_splitting_mm_per_s": -0.81, "Vzz_1e21_V_per_m2": 9.01, "asymmetry": 0.73, "Vzz_axis": "at 50° to its shortest bond (to Ca)"}}}, "ground_state": {"method": "r²SCAN", "program": "dft", "energy_above_hull_meV_per_atom": 89, "magnetic_order": "none"}, "notes_on_the_results": {"notes": ["By Löwdin's projections, Sn's valence shell holds 1.49 s and 3.60 p electrons, of which the p orbital along the axis of Vzz holds 1.18 electrons, and the two across it 1.21 each on average. These counts move charge from anions to cations, so they compare only between sites with like neighbours, and to about 0.03 electron. In our tests an imbalance of under 0.2 electron followed the gradient poorly. In a few test crystals an s electron was worth about +3.6 mm/s of shift, and a p electron −0.4."]}, "run_times": {"this_property": ["r²SCAN single point with electric field gradients, 2 runs (11 atoms): 19 s (288 k-points) and 84 s (588 k-points) on 16 vCPUs.", "r²SCAN single point (11 atoms, 288 k-points): 25 s on 16 vCPUs (AMD EPYC).", "Together these used 34 vCPU-minutes."]}}